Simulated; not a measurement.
{"step": "N–H + H′₂ → N–H′ + HH′", "site": "a dangling bond on N, backed by two Si", "place": "3.3 Å into the amorphous Si₃N₄ from interface 1, Si(001) under Si₃N₄", "stack": "Si₃N₄ on Si(001)", "series": ["the step X–H + H′₂ → X–H′ + HH′ (X is the site's own atom), at the dangling bonds in a stack of Si₃N₄ on Si(001)"], "model": "The clean cell has 253 atoms and is 11.5 × 11.5 Å in the plane. It repeats 19 Å of Si and 10 Å of amorphous Si₃N₄, with no vacuum. In the plane the Si has r²SCAN's lattice constant (a = 5.444 Å). The film is one small network of about 2.9 g/cm³, which stands in for the glass. 12% of its atoms are H, which its band edges and permittivity leave out. The channel's atoms with one, two and three bonds to N number 1, 6 and 2 at interface 1, and 2, 5 and 3 at interface 2. The cell has one twofold N atom and one fourfold N atom. The cell is one of 48 networks that were annealed by switching bonds under a model of springs, with 18 H atoms on chosen sorts of site. The learned potential PET-MAD relaxed the lowest, and r²SCAN chose among eight for a low energy, a clean gap, a small field in the channel and a usual density. The cell was aged until 47 anneals and pushes with PET-MAD proposed nothing that r²SCAN put 0.01 eV lower. r²SCAN then relaxed its atoms and its period. A real interface has many local structures, and this is only one.", "method": "Plane-wave PAW DFT in our DFT code, with waves that fade out about a cutoff of 510 eV and end at 561, the one k-point (¼, ¼, ¼) and 0.01 eV of Gaussian smearing. A model of springs sketched routes for this step, with its possible partners and the sides from which they meet. A learned potential followed those, and proposed 2 routes. The meta-GGA r²SCAN took a single point at each one's top, and relaxed the ends of each, with all atoms free in a fixed lattice. It ran a climbing-image nudged elastic band of five inner images on 2 of them, and the one with about the lowest top is given, with a preference for the named bonds and for low ends. The screened hybrid HSE06 then relaxed that route's ends and band again. The values in the double range-separated hybrid HISS are single points on HSE06's structures. The values in r²SCAN+rVV10 and the GGA RPBE are single points on r²SCAN's structures. The periodic images of each stage's fitted dipole are removed by this study's own model of layered dielectrics. Every functional's start, top and end were solved with a search for lower electronic states. This is one step at one site of one model, and another mechanism can be lower. The energies have no vibrations, tunnelling or temperature.", "known_errors": "Against 10 measured activation energies of H₂'s reaction with dangling bonds and of the H's loss, with zero-point terms, HSE06 was 0.35 eV off on average (16% of their size). That missed our marks, but beat predicting no change between like cases. The others' mean misses were: HISS 0.36 eV (17%), r²SCAN 0.39 eV (18%). At the Si and Ge of a channel, its barriers counted from H₂ in the gas were on average 0.33 eV too low (21%), and its energies to free an H atom 0.48 eV too high (18%). Some of the measured barriers count from H₂ dissolved in the oxide, which could move that first error by 0.1 eV (6%) either way. Those are all in Si, SiGe, SiC or SiO₂, and no other material's, passivant's or step's energy was checked. In 162 cases drawn at random, a wider search from another seed found a top over 0.1 eV lower in r²SCAN for 11, by up to 1.05 eV (65% of its barrier). In 124 cases, VASP's r²SCAN barrier on the same structures differed by 0.01 eV on average (0.9%).", "conventions": "The reaction energy is the end's less the start's. Each is this route's own local minimum, with the reactants or the products side by side, and their lowest form can lie well under it. Atoms keep their numbers in the clean stack, but for added ones and the site's own H, which follow those, and z runs across the layers. Each near atom is given in one periodic image, so a bond may cross the cell's edge. An IAO charge is an atom's charge in our DFT code's intrinsic atomic orbitals.", "bonds_in_HSE06": {"broken": ["N141–H254", "H255–H256"], "formed": ["N141–H255", "H254–H256"]}, "barrier_eV": {"HSE06": 2.99, "HISS": 3.23, "r²SCAN": 2.91, "r²SCAN+rVV10": 2.89, "RPBE": 2.81}, "reverse_barrier_eV": {"HSE06": 3.25, "HISS": 3.49, "r²SCAN": 3.2, "r²SCAN+rVV10": 3.19, "RPBE": 3.09}, "reaction_energy_eV": {"HSE06": -0.26, "HISS": -0.26, "r²SCAN": -0.29, "r²SCAN+rVV10": -0.31, "RPBE": -0.28}, "eV over the neutral passivated site alone and H₂ in the gas": {"start": {"HSE06": 0.53, "HISS": 0.48, "r²SCAN": 0.48, "r²SCAN+rVV10": 0.38, "RPBE": 0.83}, "top": {"HSE06": 3.52, "HISS": 3.71, "r²SCAN": 3.4, "r²SCAN+rVV10": 3.27, "RPBE": 3.64}, "end": {"HSE06": 0.28, "HISS": 0.23, "r²SCAN": 0.19, "r²SCAN+rVV10": 0.07, "RPBE": 0.55}}, "agreement_of_the_functionals": {"spread_of_the_barrier": "0.42 eV, or 14% of HSE06's barrier", "all_give_the_reaction_energy_one_sign": true}, "paths": {"HSE06": {"distance_along_it_angstrom": [0.0, 1.06, 2.12, 3.57, 5.21, 7.55, 8.92], "uncorrected_energy_eV": [0.0, 0.01, 0.01, 2.99, 0.02, -0.16, -0.26], "lengths_angstrom": {"N141–H254": [1.02, 1.02, 1.02, 1.52, 2.72, 2.76, 2.91], "N141–H255": [2.76, 2.64, 2.75, 1.54, 1.02, 1.02, 1.02], "H254–H256": [1.63, 1.78, 1.65, 0.98, 0.75, 0.74, 0.74], "H255–H256": [0.75, 0.75, 0.75, 0.96, 1.71, 2.0, 2.52]}}, "r²SCAN": {"distance_along_it_angstrom": [0.0, 1.39, 2.52, 3.95, 5.58, 7.79, 9.19], "uncorrected_energy_eV": [0.0, 0.1, 0.04, 2.91, 0.01, -0.19, -0.29], "lengths_angstrom": {"N141–H254": [1.02, 1.01, 1.01, 1.52, 2.66, 2.73, 2.89], "N141–H255": [2.76, 2.54, 2.74, 1.55, 1.02, 1.02, 1.02], "H254–H256": [1.62, 2.24, 1.73, 0.98, 0.75, 0.74, 0.74], "H255–H256": [0.75, 0.74, 0.74, 0.97, 1.76, 2.06, 2.53]}}}, "hydrogen's_vibrations_in_r²SCAN": {"moving_atoms_with_all_others_held": ["H254", "H255", "H256"], "harmonic_modes_per_cm": {"start": [321, 414, 523, 550, 665, 769, 1168, 3329, 4275], "top": ["2454i", 274, 462, 722, 753, 1204, 1403, 2299, 2772], "end": [288, 350, 414, 463, 532, 563, 1145, 3336, 4378]}, "zero_point_energy_to_add_eV": {"barrier": {"H": -0.132, "D": -0.093}, "reverse_barrier": {"H": -0.098, "D": -0.069}, "reaction_energy": {"H": -0.034, "D": -0.024}}}, "rates": {"about": "Estimates as (kT/h) exp(−barrier/kT), with any zero-point term above, and with no entropy or tunnelling. They are for atoms that already lie as at that end, so the supply of a reactant isn't in them. A barrier under 0.15 eV has none, nor has a path with no top between its ends, or an end that is held or that lies over a dip. The isotope ratio is from the harmonic partition functions of the modes above. An error of 0.1 eV is a factor of 18 at 125 °C, and of 6 at 400 °C.", "forward at 125 °C": {"log10_per_second": {"HSE06": -23.3, "HISS": -26.3, "r²SCAN": -22.2, "r²SCAN+rVV10": -22.0, "RPBE": -21.0}, "spread_in_decades": 5.3, "rate_over_that_with_D_for_every_moving_H": 4.0}, "forward at 400 °C": {"log10_per_second": {"HSE06": -8.3, "HISS": -10.0, "r²SCAN": -7.7, "r²SCAN+rVV10": -7.5, "RPBE": -6.9}, "spread_in_decades": 3.1, "rate_over_that_with_D_for_every_moving_H": 2.7}, "reverse at 125 °C": {"log10_per_second": {"HSE06": -27.0, "HISS": -30.0, "r²SCAN": -26.3, "r²SCAN+rVV10": -26.2, "RPBE": -25.0}, "spread_in_decades": 5.0, "rate_over_that_with_D_for_every_moving_H": 3.5}, "reverse at 400 °C": {"log10_per_second": {"HSE06": -10.5, "HISS": -12.2, "r²SCAN": -10.1, "r²SCAN+rVV10": -10.0, "RPBE": -9.3}, "spread_in_decades": 2.9, "rate_over_that_with_D_for_every_moving_H": 2.6}}, "electrons_in_HSE06": {"gap of Si, eV": 1.13, "start": {"iao_charges": {"H254": 0.29, "H255": 0.04, "H256": -0.04, "N141": -1.03}}, "top": {"iao_charges": {"H254": 0.25, "H255": 0.28, "H256": -0.01, "N141": -1.13}}, "end": {"iao_charges": {"H254": -0.01, "H255": 0.3, "H256": 0.02, "N141": -1.03}}}, "ends_in_HSE06": {"start": [{"atom": "H254", "bonds_angstrom": {"N141": 1.017}}, {"atom": "H255", "bonds_angstrom": {"H256": 0.748}}, {"atom": "H256", "bonds_angstrom": {"H255": 0.748}}, {"atom": "N141", "bonds_angstrom": {"H254": 1.017, "Si171": 1.739, "Si190": 1.756}, "bond_angles_degrees": [102.8, 107.1, 131.7]}], "end": [{"atom": "H254", "bonds_angstrom": {"H256": 0.745}}, {"atom": "H255", "bonds_angstrom": {"N141": 1.018}}, {"atom": "H256", "bonds_angstrom": {"H254": 0.745}}, {"atom": "N141", "bonds_angstrom": {"H255": 1.018, "Si171": 1.75, "Si190": 1.766}, "bond_angles_degrees": [103.6, 107.0, 130.0]}]}, "near_atoms_in_HSE06_angstrom": {"start": {"H256": [-0.22, -0.27, -0.17], "H255": [0.47, -0.03, -0.3], "H254": [-0.16, 0.43, 1.3], "N141": [-0.15, 0.69, 2.29], "N151": [2.08, 0.38, -1.6], "N225": [-2.1, 0.5, -1.47], "H150": [1.97, -1.06, 1.38], "N228": [-2.49, -1.0, 0.84], "H152": [2.85, 0.35, -0.92], "Si183": [0.03, -2.9, -0.31], "N201": [-1.39, -2.32, -1.17], "N231": [0.0, -2.56, 1.47], "N127": [1.51, -2.38, -0.99], "Si184": [-2.91, 0.41, 0.09], "Si111": [1.8, -1.23, -2.27], "Si110": [-1.81, -1.06, -2.32], "Si190": [1.56, 0.86, 2.63], "Si182": [-1.57, -2.02, 1.83], "N149": [2.48, -0.49, 2.05], "N229": [-2.54, 1.8, 1.11], "Si171": [-1.5, 1.76, 2.55], "N242": [1.85, 2.39, 1.82], "Si113": [1.92, 1.97, -2.33], "Si112": [-2.17, 2.05, -2.31], "N248": [2.15, 3.36, -1.24], "Si191": [2.27, 3.51, 0.52], "N206": [-0.98, 3.41, 2.67], "N219": [-2.52, 3.45, -1.22], "N235": [-2.07, 1.13, 4.12], "N224": [0.96, 4.52, 1.0], "N253": [1.93, 1.09, 4.33]}, "top, those over 0.1 Å from the start": {"H256": [0.0, 0.0, 0.0], "H255": [0.05, 0.69, 0.66], "H254": [-0.18, -0.15, 0.95], "N151": [1.96, 0.41, -1.55], "H152": [2.7, 0.37, -0.85]}, "end, those over 0.1 Å from the start": {"H256": [-0.23, 2.54, -0.24], "H255": [-0.15, 0.48, 1.21], "H254": [-0.07, 1.84, -0.45], "N151": [1.95, 0.41, -1.54], "H152": [2.68, 0.36, -0.82]}}, "other_routes_in_r²SCAN": ["Its top lies 0.95 eV under the given one's, and in it N242–H255 also forms and N141–H255 doesn't change as named."], "run_times": ["r²SCAN relaxation in our DFT code (253 atoms): 48 s on 16 vCPUs (AMD EPYC).", "r²SCAN single point with a search for lower states in our DFT code (253 atoms): 81 s on 16 vCPUs (AMD EPYC).", "sketches of the reaction's routes from a model of springs: 4 s on 2 vCPUs (AMD EPYC).", "searches for saddles and their ends with a learned potential, and not DFT (255 atoms): 37 s on one shared H100.", "r²SCAN single point in our DFT code, 2 runs (255 atoms): 28 to 41 s each on 16 vCPUs (AMD EPYC, Intel Xeon).", "r²SCAN relaxation of a reaction's end in our DFT code, 4 runs (255 atoms): 76 to 235 s each on 16 vCPUs (AMD EPYC, Intel Xeon).", "r²SCAN elastic band in our DFT code, 2 runs (255 atoms): 996 to 3,982 s each on 16 vCPUs (Intel Xeon).", "r²SCAN single point with a search for lower states in our DFT code, 3 runs (255 atoms): 10 s each on one H100.", "HSE06 relaxation in our DFT code (253 atoms): 280 s on 16 vCPUs (AMD EPYC).", "HSE06 single point with a search for lower states in our DFT code (253 atoms): 389 s on 32 vCPUs (AMD EPYC).", "HSE06 relaxation of a reaction's end in our DFT code, 2 runs (255 atoms): 14 to 18 s each on one H100.", "HSE06 elastic band in our DFT code (255 atoms): 155 s on one H100.", "HSE06 single point with a search for lower states in our DFT code, 3 runs (255 atoms): 29 to 34 s each on one H100.", "HISS single point with a search for lower states in our DFT code, 3 runs (255 atoms): 45 to 58 s each on one H100.", "HISS single point with a search for lower states in our DFT code (253 atoms): 376 s on 32 vCPUs (AMD EPYC).", "RPBE single point with a search for lower states in our DFT code, 3 runs (255 atoms): 9 to 10 s each on one H100.", "RPBE single point with a search for lower states in our DFT code (253 atoms): 102 s on 16 vCPUs (AMD EPYC).", "r²SCAN+rVV10 single point with a search for lower states in our DFT code, 3 runs (255 atoms): 11 s each on one H100.", "r²SCAN+rVV10 single point with a search for lower states in our DFT code (253 atoms): 123 s on 16 vCPUs (AMD EPYC).", "r²SCAN displacements of hydrogen in our DFT code, 3 runs (255 atoms): 303 to 750 s each on 16 vCPUs (AMD EPYC)."]}